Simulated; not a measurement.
{"formula": "MoFeRh14", "space_group": "P4/mmm", "property": "Bader charges", "method": {"name": "r²SCAN, with Bader's analysis of the density", "program": "our DFT code", "known_error": "In our tests on over 100 crystals, our DFT code's and VASP's mean charges of an element differed by 0.01 e in the median, and by about 0.3 e at most, in perchlorates, where our DFT code's match a calculation with all the electrons."}, "notes": ["Sites are numbered by element in the order of the structure's list, and are given only where an element's atoms differ by 0.05 e or more.", "A Bader charge is not an oxidation state: in a salt it's usually smaller, and in an alloy it also counts how the atoms share the space.", "Our own script averages the atoms' charges, and gives any maximum of the density on a bond between two like atoms of a non-metal or metalloid to those atoms.", "Electrons between the atoms, as in an electride, count as an atom's unless the density has a maximum there.", "The remaining notes are on the crystal's structure and ground state.", "r²SCAN puts the magnetic metals Cr, Fe and Co too low in energy beside many of their compounds, so one that has been made can seem unstable, most of all where that element is among its competing phases.", "r²SCAN can give a metal moments that are too large, or that the real one lacks, and can choose the wrong order."], "structure": {"cell": {"a": 5.383, "c": 7.589}, "sites": [["Mo", "1a", 0, 0, 0], ["Fe", "1c", 0.5, 0.5, 0], ["Rh", "1b", 0, 0, 0.5], ["Rh", "1d", 0.5, 0.5, 0.5], ["Rh", "2e", 0, 0.5, 0.5], ["Rh", "2f", 0, 0.5, 0], ["Rh", "8r", 0.25, 0.25, 0.2474]], "relaxed_in": "r²SCAN", "starting_structure": "a calculated one from the Alexandria database"}, "values": {"mean_charges_e": {"Mo": 1.03, "Fe": 0.79, "Rh": -0.13}, "charges_of_unlike_sites_e": {"Rh1": 0.03, "Rh2": -0.04, "Rh3": -0.04, "Rh4": -0.26, "Rh5": -0.15}, "mean_basin_volumes_Å3": {"Mo": 12.3, "Fe": 9.9, "Rh": 14.1}}, "ground_state": {"method": "r²SCAN", "program": "our DFT code", "energy_above_hull_meV_per_atom": 28, "magnetic_order": "antiferromagnetic"}, "run_times": {"this_property": ["Our DFT code, r²SCAN single point with Bader charges (32 atoms, 360 k-points, spin-polarised): 3.4 min on 16 vCPUs (Intel Xeon)."]}}